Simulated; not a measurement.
{"formula": "SrPt3Bi3", "space_group": "P6_3/m", "property": "plasma frequency and Fermi velocity", "method": {"name": "r²SCAN+rVV10", "program": "The DFT code and BoltzTraP2 26.3.1", "known_error": "In our tests on 28 metals, its plasma frequencies missed the measured ones by 13% in the median and were mostly too high, most of all in the magnets Fe and FeSn, at 1.7 and 2.6 times the measured."}, "notes": ["BoltzTraP2 interpolated the bands from 510 irreducible k-points. The sums over the Fermi surface are at 300 K, without spin–orbit coupling. The plasma frequency is Drude's, unscreened. All electrons are taken to have one mean free path λ, which isn't calculated. Correlations that make electrons heavier are left out."], "values": {"plasma_frequency_eV": 3.07, "rms_fermi_velocity_1e5_m_per_s": 3.6, "resistivity_times_mean_free_path_1e-16_ohm_m2": 20.2, "lowest_plasma_frequency_eV": 2.19, "highest_plasma_frequency_eV": 4.33, "resistivity_times_mean_free_path_along_best_axis_1e-16_ohm_m2": 10.9, "resistivity_times_mean_free_path_along_worst_axis_1e-16_ohm_m2": 35.3}, "structure": {"cell": {"a": 9.324, "c": 4.705}, "sites": [["Sr", "2c", "1/3", "2/3", 0.25], ["Pt", "6h", 0.4495, 0.0546, 0.25], ["Bi", "6h", 0.3045, 0.2584, 0.25]], "relaxed_in": "r²SCAN+rVV10", "starting_structure": "a calculated one from the Alexandria database"}, "ground_state": {"method": "r²SCAN+rVV10", "program": "dft", "energy_above_hull_meV_per_atom": 68, "magnetic_order": "none"}, "notes_on_the_results": {"notes": ["The plasma frequency is 2.19 eV in the ab plane and 4.33 along c, with a root mean square of 3.07. On their own k-mesh, these sums have 0.71 states per eV and atom at the Fermi level.", "The resistivity times λ is 35.3 × 10⁻¹⁶ Ω m² in the ab plane and 10.9 along c, with a harmonic mean of 20.2."]}, "run_times": {"this_property": ["r²SCAN+rVV10 single point with band energies, 7 runs (14 atoms, 225 k-points): from 9 s (bands at 72 k-points) to 50 s (bands at 320 k-points) on 16 vCPUs, summing to 2.9 min.", "BoltzTraP2, band interpolation and Boltzmann transport, 4 runs (14 atoms, 9 bands): from 4 s (30 irreducible k-points) to 5 s (510 irreducible k-points) on 4 vCPUs (AMD EPYC), summing to 17 s.", "Together these used 47 vCPU-minutes."]}}